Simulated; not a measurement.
{"material": "amorphous Ta₇₉La₁₄Al₇ oxide", "family": "optical oxide films and glasses", "design": {"base": "Ta", "second": "Al", "second_percent": 7, "third": "La", "third_percent": 14, "fourth": null, "fourth_percent": 0}, "nominal_atomic_percent": {"Al": 2.13, "La": 4.26, "O": 69.6, "Ta": 24.01}, "method": "One cell of this glass, which learned potentials quenched from the melt and DFT then relaxed. One cell's values scatter about the glass's. Springs kept the hot anions from pairing. So fast a quench leaves more disorder than a real glass has, and the composition may really crystallise or unmix. VASP then calculated the cells in r²SCAN+rVV10 at one k-point, without spin. A cell counts as relaxed if no force is over 0.15 eV/Å. A learned potential proposes how the ions follow a strain or a field, and directions in which it slides are pinned. That can leave one cell's modulus a fifth too high. The moduli are Voigt's averages, an upper bound. Neighbours are counted within 1.32 times the cation's usual distance to its three nearest anions, and their means are over the cations. The mean bond length averages each kind of bond's median. The formation energy is from the elements' crystals and molecules, whose runs had their own cutoff and k-meshes, with no correction. The electrons' responses are plain r²SCAN's. The spectrum is of independent electrons on a finer mesh, with the empty bands raised by HSE06's shift. Tauc's line is fitted where α is 30,000 to 200,000 per cm, and no gap is given where it ends well below the cells' lowest transitions. The index is at 633 nm, from ε∞ in a finite field, with that spectrum's dispersion.", "check_against_measurements": {"summary": "Against measurements on dense films and bulk glasses of oxides and oxynitrides, this method's mean error, and its root-mean-square error in a change, were: density 1% low and 5% (45 cases); Young's modulus 18% low and 21% (29 cases); index 1% high and 3% (34 cases); dielectric constant κ 3% low and 37% (76 cases); Tauc gap 13% low and 23% (31 cases, and 1 with no value). Over amorphous materials of all sorts, they were 1% high and 2% for 50 bond lengths, and 1% high and 13% for 53 coordination numbers. No formation energy or thermal conductivity was compared.", "properties": {"density": {"bar": "met", "least_change_taken_as_resolved": "12%"}, "Young's modulus": {"bar": "missed, with an error in a change of 21% (23% among films), against a bar of 11% and 64% for predicting no change", "least_change_taken_as_resolved": "26%"}, "refractive index": {"bar": "missed, with an error in a change of 4.1% among films, against a bar of 3.5% and 19% for predicting no change", "least_change_taken_as_resolved": "7%"}, "dielectric constant κ": {"bar": "missed, with an error in a change of 37% (45% among films), against a bar of 15% and 90% for predicting no change", "least_change_taken_as_resolved": "57%"}, "Tauc gap": {"bar": "missed, with an error in a change of 23%, against a bar of 9% and 39% for predicting no change", "least_change_taken_as_resolved": "26%"}, "mean bond length": {"bar": "missed, with an error in a change of 2.7% among films, against a bar of 2% and 22% for predicting no change", "least_change_taken_as_resolved": "4%"}, "mean coordination number": {"bar": "missed, with an error in a change of 13% (15% among films), against a bar of 10% and 69% for predicting no change", "least_change_taken_as_resolved": "17%"}}}, "atoms_in_the_cell": {"Al": 3, "La": 4, "O": 68, "Ta": 23}, "density_g_per_cm3": 6.947, "youngs_modulus_gpa": 78.214, "mean_coordination": 5.533, "mean_bond_length_angstrom": 2.03, "formation_energy_ev_per_atom": -3.113, "bulk_modulus_gpa": 59.575, "shear_modulus_gpa": 30.524, "failures": [], "structure_from_the_learned_potential": {"cubic_cell_side_angstrom": 11.307, "positions_angstrom": {"Al": [[2.584, 9.934, 11.052], [4.193, 1.28, 0.881], [9.154, 1.642, 10.194]], "La": [[11.103, 5.077, 0.791], [4.833, 5.617, 3.836], [1.522, 7.992, 2.518], [4.91, 7.412, 0.116]], "O": [[2.693, 0.204, 0.735], [2.85, 7.027, 7.113], [9.316, 4.659, 4.332], [10.687, 6.647, 2.81], [6.358, 5.411, 5.649], [2.185, 4.898, 5.433], [4.747, 0.991, 7.782], [8.938, 6.458, 6.482], [2.973, 8.664, 0.847], [0.298, 3.97, 3.041], [11.172, 4.958, 6.696], [3.718, 10.155, 9.725], [8.787, 8.779, 1.522], [10.308, 9.577, 3.763], [0.175, 10.126, 1.29], [8.151, 2.196, 3.976], [10.919, 7.543, 5.318], [7.078, 7.813, 10.668], [9.617, 9.207, 10.193], [2.248, 2.189, 5.523], [6.427, 8.025, 6.722], [0.192, 2.257, 7.786], [10.895, 11.271, 5.712], [1.81, 5.936, 1.426], [11.084, 2.469, 4.956], [0.457, 6.718, 8.399], [10.824, 9.159, 7.741], [2.377, 1.392, 9.361], [8.68, 5.851, 0.679], [1.536, 3.677, 11.144], [1.786, 0.008, 7.216], [9.271, 6.839, 9.283], [6.98, 0.548, 6.072], [6.769, 4.322, 2.649], [1.975, 1.853, 2.911], [3.595, 5.655, 10.526], [8.357, 3.284, 10.508], [3.097, 4.208, 3.013], [8.727, 9.517, 6.047], [8.387, 1.292, 8.648], [8.183, 7.593, 3.874], [6.137, 5.755, 8.573], [8.307, 4.574, 8.01], [4.542, 5.713, 1.587], [10.798, 4.35, 9.446], [7.152, 2.27, 1.317], [6.255, 9.783, 1.238], [10.893, 1.794, 10.365], [5.906, 7.56, 2.499], [8.481, 0.389, 11.287], [5.332, 1.019, 2.362], [6.325, 9.654, 4.418], [3.477, 7.753, 4.344], [9.456, 3.494, 1.752], [7.996, 10.997, 2.613], [6.118, 2.755, 8.646], [5.45, 0.669, 11.079], [6.361, 4.724, 11.084], [1.397, 9.195, 5.676], [10.983, 7.29, 11.155], [3.979, 2.956, 0.691], [10.684, 0.88, 2.621], [6.682, 10.4, 8.109], [1.948, 10.376, 3.316], [5.22, 3.142, 4.401], [4.026, 9.854, 6.855], [1.223, 9.449, 10.03], [2.039, 4.15, 8.352]], "Ta": [[6.391, 2.454, 3.257], [6.862, 0.291, 0.923], [1.323, 0.281, 2.195], [10.063, 5.483, 8.189], [6.95, 9.815, 6.235], [9.833, 10.444, 2.267], [7.749, 4.156, 0.999], [3.334, 11.29, 8.297], [9.868, 3.019, 3.621], [11.176, 8.338, 9.52], [3.19, 4.699, 0.711], [10.722, 9.402, 5.925], [1.821, 3.46, 4.064], [9.658, 6.564, 4.333], [7.117, 6.282, 6.989], [1.022, 2.728, 9.571], [6.724, 0.955, 7.861], [8.808, 7.713, 11.126], [3.047, 8.51, 5.985], [1.637, 5.467, 7.176], [6.938, 4.189, 9.343], [7.056, 8.896, 2.815], [0.759, 1.347, 6.315]]}}, "structure_relaxed_by_dft": {"cubic_cell_side_angstrom": 11.206, "positions_angstrom": {"Al": [[2.546, 9.886, 10.887], [4.156, 1.3, 0.785], [9.146, 1.608, 10.282]], "La": [[10.998, 5.02, 0.743], [4.733, 5.576, 3.815], [1.373, 7.941, 2.446], [4.844, 7.462, 0.078]], "O": [[2.677, 0.227, 0.671], [2.878, 7.053, 7.014], [9.238, 4.569, 4.315], [10.514, 6.544, 2.713], [6.369, 5.282, 5.516], [2.309, 4.862, 5.386], [4.727, 1.021, 7.648], [8.917, 6.379, 6.411], [2.858, 8.617, 0.799], [0.317, 3.937, 3.02], [11.177, 4.946, 6.6], [3.758, 9.99, 9.614], [8.651, 8.764, 1.501], [10.114, 9.6, 3.678], [0.092, 10.148, 1.22], [8.094, 2.149, 3.998], [10.837, 7.487, 5.149], [7.023, 7.705, 10.503], [9.492, 9.174, 10.066], [2.295, 2.131, 5.502], [6.339, 7.853, 6.682], [0.189, 2.175, 7.765], [10.749, 11.189, 5.671], [1.788, 5.893, 1.417], [11.067, 2.485, 4.952], [0.517, 6.658, 8.344], [10.639, 9.016, 7.61], [2.423, 1.346, 9.282], [8.591, 5.836, 0.72], [1.57, 3.638, 11.066], [1.816, 11.138, 7.146], [9.237, 6.767, 9.199], [6.985, 0.515, 6.143], [6.686, 4.261, 2.701], [2.0, 1.83, 2.878], [3.532, 5.707, 10.383], [8.333, 3.258, 10.482], [3.077, 4.158, 2.923], [8.532, 9.381, 5.977], [8.344, 1.139, 8.797], [8.045, 7.495, 3.808], [6.033, 5.606, 8.439], [8.268, 4.499, 7.94], [4.565, 5.689, 1.539], [10.75, 4.275, 9.343], [7.053, 2.257, 1.331], [6.165, 9.669, 1.174], [10.879, 1.763, 10.395], [5.721, 7.56, 2.524], [8.588, 0.373, 0.287], [5.246, 0.966, 2.271], [6.139, 9.568, 4.418], [3.346, 7.668, 4.219], [9.373, 3.446, 1.741], [7.77, 10.908, 2.691], [6.08, 2.655, 8.697], [5.441, 0.678, 10.884], [6.311, 4.718, 11.003], [1.335, 9.155, 5.611], [10.892, 7.294, 11.071], [4.02, 2.975, 0.605], [10.548, 0.994, 2.627], [6.533, 10.223, 8.151], [1.899, 10.281, 3.249], [5.11, 3.021, 4.401], [4.157, 9.791, 6.663], [1.189, 9.495, 9.84], [2.091, 4.093, 8.297]], "Ta": [[6.326, 2.382, 3.277], [6.757, 0.268, 0.935], [1.3, 0.302, 2.123], [10.027, 5.435, 8.084], [6.734, 9.688, 6.242], [9.633, 10.499, 2.161], [7.658, 4.149, 1.04], [3.372, 11.165, 8.197], [9.82, 2.924, 3.578], [11.062, 8.318, 9.39], [3.197, 4.707, 0.676], [10.513, 9.32, 5.784], [1.844, 3.411, 4.05], [9.529, 6.459, 4.27], [7.077, 6.131, 6.903], [1.064, 2.694, 9.493], [6.695, 0.878, 7.938], [8.736, 7.681, 11.048], [3.016, 8.507, 5.836], [1.731, 5.445, 7.127], [6.903, 4.129, 9.289], [6.942, 8.831, 2.843], [0.782, 1.303, 6.275]]}}, "run_times": ["melt and quench on the learned potential PET-MAD-S 1.6 (with VASP's single points, to correct its pressure), 6 runs (98 to 99 atoms): 8,064 to 13,897 s each on 4 vCPUs (AMD EPYC).", "r²SCAN+rVV10 relaxation in VASP, 6 runs (98 to 99 atoms): 634 to 4,164 s each on 16 vCPUs (AMD EPYC).", "r²SCAN response to a field in VASP, 4 runs (98 to 99 atoms): 1,457 to 3,545 s each on 16 vCPUs (AMD EPYC, Intel Xeon).", "r²SCAN+rVV10 force constants in VASP, 4 runs (98 to 99 atoms): 847 to 2,436 s each on 16 vCPUs (AMD EPYC).", "r²SCAN+rVV10 elastic constants in VASP, 6 runs (98 to 99 atoms): 1,095 to 2,403 s each on 16 vCPUs (AMD EPYC, Intel Xeon).", "HSE06 levels in VASP, 4 runs (98 to 99 atoms): 264 to 620 s each on 16 vCPUs (AMD EPYC, Intel Xeon).", "r²SCAN optical spectrum in VASP, 4 runs (98 to 99 atoms): 631 to 1,606 s each on 16 vCPUs (AMD EPYC, Intel Xeon)."]}